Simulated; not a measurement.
{"formula": "NiVSe2", "space_group": "P2_1/m", "property": "electric field gradients and quadrupole couplings", "method": {"name": "r²SCAN", "program": "our DFT code", "known_error": "In our tests on 74 crystals, none a known magnet or with a U, 83 quadrupole couplings lay typically 10% from the measured ones, but small ones can be far off, and in four salts with nearly degenerate d orbitals Fe's Mössbauer splittings were mostly 1.6 to 3 times too large."}, "notes": ["The gradients are for atoms at rest. Vzz is the tensor's principal value of largest size. A coupling is the size of eQVzz/h, for the isotope's tabulated quadrupole moment Q (Stone, IAEA, INDC(NDS)-0833, 2021). A site's number counts its element's sites in the structure's order.", "The gradient at Ni is less sure than the known error says. In our repeats of gradients over 0.3 × 10²¹ V/m² that passed our other checks, our DFT code's and VASP's sizes differed by over a quarter at 17 of 48 sites of Ni and 12 of 44 of Ir, against 4% of all others.", "The gradients are those of the magnetic state, whose order, uneven filling of the orbitals or slight distortion can give a site a gradient or an asymmetry that the structure's symmetry forbids. Where it makes a site's atoms differ, the largest is given. An NQR line leaves out the hyperfine field of that order, which would split it.", "The remaining notes are on the crystal's structure and ground state.", "Without a U, r²SCAN can turn an insulating sulfide or selenide with moments into a metal, as r²SCAN did GaV₄S₈ in our tests, though most such metals had no gap in HSE06 either.", "r²SCAN can give a metal moments that are too large, or that the real one lacks, and can choose the wrong order."], "caution": "Some of these results are doubtful; see the notes after them.", "structure": {"cell": {"a": 6.405, "b": 3.66, "c": 6.587, "beta": 108.13}, "sites": [["Ni", "2e", 0.1057, 0.25, 0.109], ["V", "2e", 0.2938, 0.25, 0.5245], ["Se", "2e", 0.4932, 0.25, 0.2433], ["Se", "2e", 0.9948, 0.25, 0.7169]], "relaxed_in": "r²SCAN", "starting_structure": "a calculated one from the Alexandria database"}, "values": {"sites": {"Ni": {"Vzz_1e21_V_per_m2": 1.78, "asymmetry": 0.29, "isotope": "61Ni", "quadrupole_coupling_size_MHz": 6.96, "highest_NQR_line_MHz": 3.53}, "V": {"Vzz_1e21_V_per_m2": -1.71, "asymmetry": 0.62, "Vzz_axis": "along a", "isotope": "51V", "quadrupole_coupling_size_MHz": 2.15, "highest_NQR_line_MHz": 0.443}, "Se1": {"Vzz_1e21_V_per_m2": 6.54, "asymmetry": 0.07}, "Se2": {"Vzz_1e21_V_per_m2": -9.18, "asymmetry": 0.08}}}, "ground_state": {"method": "r²SCAN", "program": "our DFT code", "energy_above_hull_meV_per_atom": 70, "magnetic_order": "ferrimagnetic"}, "notes_on_the_results": {"notes": ["By Löwdin's projections, V's d orbitals hold 3.77 electrons, and dxy + dx²−y² − (dxz + dyz)/2 − dz² is −0.11, with z along the axis of Vzz. These counts move charge from anions to cations, so they compare only between sites with like neighbours, and to about 0.03 electron. A positive imbalance makes Vzz more positive, but uneven p orbitals, which aren't counted, often outweigh it.", "At Ni, Se1 and Se2, a coarser mesh of k-points may change the gradient by up to a quarter, or by 0.04 × 10²¹ V/m² where it is small."]}, "run_times": {"this_property": ["Our DFT code, r²SCAN single point with electric field gradients, 2 runs (8 atoms, spin-polarised): 1.9 min (1,260 k-points) and 7.9 min (2,662 k-points) on 16 vCPUs.", "Our DFT code, r²SCAN single point (8 atoms, 768 k-points, spin-polarised): 2.0 min on 16 vCPUs (Intel Xeon).", "Together these used 3.2 vCPU-hours."]}}